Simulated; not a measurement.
{"formula": "La4PtSn3", "space_group": "Pmm2", "property": "band gap", "method": {"name": "HSE06, without phonons or spin–orbit coupling", "program": "dft", "known_error": "In our tests HSE06 closed several narrow gaps, of up to 0.3 eV, and an optical one of 0.75 eV. A zero can also be false where the real crystal has a lower symmetry."}, "caution": "The crystal's structure or ground state is in some doubt; see the notes after the results.", "values": {"band_gap_eV": 0.0}, "structure": {"cell": {"a": 4.54, "b": 4.572, "c": 11.824}, "sites": [["La", "1a", 0, 0, 0], ["La", "1b", 0, 0.5, 0.4673], ["La", "1c", 0.5, 0, 0.7019], ["La", "1d", 0.5, 0.5, 0.2108], ["Pt", "1a", 0, 0, 0.2551], ["Sn", "1b", 0, 0.5, 0.7573], ["Sn", "1c", 0.5, 0, 0.4194], ["Sn", "1d", 0.5, 0.5, 0.927]], "relaxed_in": "r²SCAN", "starting_structure": "a guess, made by putting other elements into a known structure and scaling its cell"}, "ground_state": {"method": "r²SCAN", "program": "dft", "energy_above_hull_meV_per_atom": 67, "band_gap_eV": 0.0, "band_gap_with_spin_orbit_eV": 0.0, "magnetic_order": "ferromagnetic", "kind_of_order_is_decided_in_this_method": false}, "notes_on_the_results": {"notes": ["Neither spin has a gap at the Fermi level in HSE06.", "The remaining notes are on the crystal's structure and ground state.", "The magnetic order is undecided, since the lowest states are too close to rank with confidence. DFT often gives a metal weak moments that the real one lacks, so this one's may not be real."]}, "run_times": {"this_property": ["HSE06 single point with band energies (8 atoms, 72 k-points, bands at 9 k-points, spin-polarised): 1.9 min on 16 vCPUs (AMD EPYC)."]}}